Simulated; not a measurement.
{"formula": "C5H6ClN3O", "space_group": "Pnma", "property": "orbital make-up of the electronic states", "method": {"name": "r²SCAN+rVV10, with Löwdin's projections of the states", "program": "our DFT code", "known_error": "In our tests on 61 crystals, our DFT code and VASP agreed within 0.05 eV on a centre and 1 point on a share nine times in ten, but another choice of orbitals often changes a share by 10 to 60% of itself, and typically moves a centre by 0.1 eV, or by 0.3 for an early metal's d and 0.7 for a metal's p."}, "notes": ["Our DFT code projects the states on free atoms' orbitals, made orthogonal by Löwdin's method, and our own script averages over energy, so counts and shares are approximate.", "A shell's centre is the mean energy of the middle 80% of its filled states, over all its element's atoms, and its marks are the means around their 10% and 90% points. Its count includes its share of the bonds, so a formally empty shell has one too.", "What a shell has below the lowest energy that is counted, as in the 2s bands of N, O and F, is left out, so its count can be short.", "Energies are from the valence-band top, and states are counted down to −12 eV. A shell may have gaps between its marks, so its centre is a mean and needn't be a level. Weight in a distant band can pull a mark far out, and the centre too.", "The shares of the highest filled and the lowest empty state are means over any states that are degenerate with them. Those within 0.3 eV can differ, since a flatter band nearby can outweigh that state.", "The rest of the states lies in shells that aren't named, such as most elements' outer s, or in no orbital, as between the atoms.", "The remaining notes are on the crystal's structure and ground state.", "In a crystal of molecules, the gap in r²SCAN+rVV10 was typically 35 to 45% narrower than by G₀W₀ in our tests."], "structure": {"cell": {"a": 7.514, "b": 6.434, "c": 13.621}, "sites": [["C", "4c", 0.0992, 0.25, 0.2411], ["C", "4c", 0.1075, 0.25, 0.0682], ["C", "4c", 0.1119, 0.25, 0.9056], ["C", "4c", 0.1524, 0.25, 0.5168], ["C", "4c", 0.3498, 0.25, 0.5166], ["H", "4c", 0.099, 0.25, 0.5909], ["H", "4c", 0.1998, 0.25, 0.2984], ["H", "8d", -0.0165, 0.6112, 0.7549], ["H", "8d", 0.1042, 0.1138, 0.477], ["O", "4c", 0.1995, 0.25, 0.1503], ["N", "4c", 0.2074, 0.25, 0.9864], ["N", "4c", 0.4304, 0.25, 0.4291], ["N", "4c", 0.4358, 0.25, 0.6029], ["Cl", "4c", 0.23, 0.25, 0.7967]], "relaxed_in": "r²SCAN+rVV10", "starting_structure": "a measured one from the Crystallography Open Database"}, "values": {"filled_shells": {"C 2p": {"electrons_per_atom": 2.4, "centre_eV": -4.52, "lower_mark_eV": -8.3, "upper_mark_eV": -2.0}, "H 1s": {"electrons_per_atom": 0.7, "centre_eV": -4.11, "lower_mark_eV": -8.9, "upper_mark_eV": -1.8}, "O 2p": {"electrons_per_atom": 4.0, "centre_eV": -3.67, "lower_mark_eV": -7.1, "upper_mark_eV": -0.5}, "N 2p": {"electrons_per_atom": 3.6, "centre_eV": -2.91, "lower_mark_eV": -9.0, "upper_mark_eV": -0.2}, "Cl 3p": {"electrons_per_atom": 5.0, "centre_eV": -2.22, "lower_mark_eV": -5.7, "upper_mark_eV": -0.8}}, "shares_within_0.3_eV_of_the_valence_band_top_percent": {"N 2p": 77, "C 2p": 5, "Cl 3p": 3, "O 2p": 1, "H 1s": 1, "the rest": 13}, "shares_within_0.3_eV_of_the_conduction_band_bottom_percent": {"C 2p": 55, "N 2p": 31, "Cl 3p": 5, "H 1s": 4, "the rest": 5}, "shares_of_the_highest_filled_state_percent": {"N 2p": 78, "C 2p": 5, "Cl 3p": 4, "H 1s": 1, "the rest": 13}, "shares_of_the_lowest_empty_state_percent": {"C 2p": 55, "N 2p": 31, "Cl 3p": 5, "H 1s": 4, "O 2p": 1, "the rest": 4}}, "ground_state": {"method": "r²SCAN+rVV10", "program": "our DFT code", "energy_above_hull_meV_per_atom": 288, "magnetic_order": "none"}, "run_times": {"this_property": ["Our DFT code, r²SCAN+rVV10 single point with density of states (64 atoms, 48 k-points, 288-point k-mesh for the density of states): 72 s on 16 vCPUs (AMD EPYC)."]}}